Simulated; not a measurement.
{"formula": "La3RhO6", "space_group": "R-3", "property": "large polarons", "method": {"name": "r²SCAN, by Fröhlich's model and Feynman's solution of it, from the band masses, the Born charges and the vibrations at Γ", "program": "dft", "known_error": "In our tests on six simple semiconductors and halides, the electrons' coupling lay within 20% of the value that follows from measurements in five (listed by Devreese, arXiv:cond-mat/0004497) and was half of it in CuCl (whose measured phonon we took from memory), and holes, edges of d or f bands and compounds of Pb, Bi or Po weren't tested."}, "notes": ["Masses are in electron masses, at the polar phonons' energy from each band edge, and α is the Fröhlich coupling. The model leaves out short-range forces, which can trap a carrier whatever its α.", "Here k is in the reciprocal vectors of the cell that is given.", "The remaining notes are on the crystal's structure and ground state.", "In our tests on compounds of Rh, Ir, Pd, Pt or Au with oxygen or a halogen, the gap in r²SCAN was typically 30 to 50% narrower than HSE06's, which may itself be too wide."], "values": {"electron_frohlich_coupling": 7.1, "electron_polaron_binding_meV": null, "electron_polaron_mass_m_e": null, "hole_frohlich_coupling": null, "hole_polaron_binding_meV": null, "hole_polaron_mass_m_e": null, "mean_longitudinal_polar_phonon_meV": 56}, "structure": {"cell": {"a": 10.173, "c": 10.376}, "sites": [["La", "18f", 0.0477, 0.2686, 0.1805], ["Rh", "3a", 0, 0, 0], ["Rh", "3b", 0, 0, 0.5], ["O", "18f", 0.0308, 0.194, 0.904], ["O", "18f", 0.0394, 0.1989, 0.3992]], "relaxed_in": "r²SCAN", "starting_structure": "a calculated one from the Alexandria database"}, "ground_state": {"method": "r²SCAN", "program": "dft", "energy_above_hull_meV_per_atom": 61, "magnetic_order": "none"}, "notes_on_the_results": {"notes": ["ε∞ is 5.10 and ε₀ is 17.0, and 1/ε∞ − 1/ε₀, as a mean over directions, is 0.137. The longitudinal polar modes that screen most lie between 27 and 71 meV.", "Electrons, at the zone-boundary point k = (0.5, 0, 0.5): the conductivity mass is 13, and α uses ⟨√m⟩² = 11. Summed over the polar modes, α is 7.10, and with a mean phonon of 56 meV the length √(ħ/2mω) is 2.5 Å. The polaron is bound by 466 meV, and its mass is 220. By direction and band, the masses run from about 4.1 to 21 or more, so one mass stands for them only roughly. The polaron's binding and mass count as no value, since so strongly coupled a carrier may well trap itself and hop, which a large polaron's model doesn't describe. Many carriers would lie further from the edge than the band was followed, so the conductivity mass and the polaron's mass are rough. At Γ the conduction bands are within 0.04 eV of this edge, so these carriers' values are rough.", "Holes, at Γ: the conductivity mass is 9.0, and α uses ⟨√m⟩² = 5.8. Summed over the polar modes, α is 5.20, and with a mean phonon of 57 meV the length √(ħ/2mω) is 3.4 Å. The polaron is bound by 319 meV, and its mass is 41. With the band's anisotropy, the coupling adds to the polaron's mass, to first order, as α = 5.50 would in a round band. The polaron's mass is unsure, since at so strong a coupling it rises steeply with any error in α, and the carrier may trap itself. Many carriers would lie further from the edge than the band was followed, so the conductivity mass and the polaron's mass are rough. None of these numbers for the holes counts as a value, since in r²SCAN another valley at the zone-boundary point k = (0.5, 0.5, 0), or a flat stretch of the band, lies within 0.05 eV of their edge, and the model leaves that out.", "Each band within 0.12 eV of an edge is calculated out to 0.4 Å⁻¹ from it, and interpolated smoothly between the calculated directions. The conductivity mass is from the carriers' mean squared speed in those bands, by Boltzmann's weights. Their kT is set to two fifths of the phonons' energy, so that a parabolic band's current would be carried at that energy.", "For the coupling and the range of masses, a band is taken as a parabola in each direction, which understates α and the polaron's mass where it flattens further out. Where it doesn't reach the phonons' energy, the parabola is fitted where it comes nearest to that, and is rough. In the coupling, a split-off band counts by its Boltzmann factor at 300 K, or is left out if it's over 0.04 eV away and flat in some direction. A polaron's mass is the conductivity mass times the factor that Feynman's whole solution gives for the ellipsoid that best fits its band."]}, "run_times": {"this_property": ["r²SCAN DFPT Γ-point phonons, permittivity and Born charges with their ground state (20 atoms, 54 k-points, further k-points of its own for the field's response): 58 s on 16 vCPUs (Intel Xeon).", "r²SCAN single point with band energies, 4 runs (20 atoms, 54 k-points): from 9 s (bands at 22 k-points) to 25 s (bands at 189 k-points) on 16 vCPUs (Intel Xeon), summing to 66 s.", "r²SCAN single point with band energies, 2 runs (20 atoms, 54 k-points): 24 s (bands at 8 k-points) and 27 s (bands at 15 k-points) on 4 vCPUs (Intel Xeon).", "Together these used 36 vCPU-minutes."]}}